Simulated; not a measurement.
{"formula": "CaHfO3", "space_group": "P4mm", "property": "infrared spectrum", "method": {"name": "r²SCAN, from the harmonic vibrations at Γ and the Born charges", "program": "dft", "known_error": "In our tests of r²SCAN on 200 measured infrared and Raman lines of 41 crystals, half of the frequencies were within 1.6% and nine in ten within 7%, soft ones worst, but no intensity was compared with a measurement."}, "notes": ["By symmetry, the optical modes are B1, seen in Raman spectra alone; and 3A1 + 4E, seen in both Raman and infrared spectra.", "Only a few kinds of bond are examined in naming a mode's motion, so it may also stretch others.", "The lines are at their harmonic, transverse frequencies. Stability away from Γ wasn't calculated. Intensities are areas, averaged over directions and for a mole of the formula as it's written. A relative one has the largest as 100, and is null where symmetry forbids the line. Brackets give the direction of the field that is absorbed. Only the main shares of the kinetic energy are given.", "The values leave out spin–orbit coupling.", "The remaining notes are on the crystal's structure and ground state.", "The gap in r²SCAN is typically 20 to 30% too narrow, by our tests."], "caution": "Some of these results are doubtful; see the notes after them.", "structure": {"cell": {"a": 4.041, "c": 4.233}, "sites": [["Ca", "1a", 0, 0, 0], ["Hf", "1b", 0.5, 0.5, 0.6009], ["O", "1b", 0.5, 0.5, 0.136], ["O", "2c", 0.5, 0, 0.6801]], "relaxed_in": "r²SCAN", "starting_structure": "a guess, made by putting other elements into a known structure and scaling its cell"}, "values": {"infrared_active_lines": 7, "strongest_line_cm-1": 617, "its_intensity_km_per_mol": 1612, "total_intensity_km_per_mol": 5251, "highest_polar_longitudinal_frequency_cm-1": 778, "lines": [{"frequency_cm-1": 76, "symmetry": "E (⊥ c)", "relative_intensity": 39, "raman_active": true, "kinetic_energy": "Ca 55%, O 43%"}, {"frequency_cm-1": 196, "symmetry": "A1 (∥ c)", "relative_intensity": 6, "raman_active": true, "kinetic_energy": "Ca 84%"}, {"frequency_cm-1": 219, "symmetry": "E (⊥ c)", "relative_intensity": 3, "raman_active": true, "kinetic_energy": "O 66%, Ca 27%"}, {"frequency_cm-1": 242, "symmetry": "E (⊥ c)", "relative_intensity": 83, "raman_active": true, "kinetic_energy": "O 75%, Hf 22%"}, {"frequency_cm-1": 256, "symmetry": "B1", "relative_intensity": null, "raman_active": true, "kinetic_energy": "O 100%"}, {"frequency_cm-1": 295, "symmetry": "A1 (∥ c)", "relative_intensity": 53, "raman_active": true, "kinetic_energy": "O 83%, Hf 17%"}, {"frequency_cm-1": 603, "symmetry": "A1 (∥ c)", "relative_intensity": 42, "raman_active": true, "kinetic_energy": "O 98%", "motion": "stretches Hf–O"}, {"frequency_cm-1": 617, "symmetry": "E (⊥ c)", "relative_intensity": 100, "raman_active": true, "kinetic_energy": "O 98%", "motion": "stretches Hf–O"}]}, "ground_state": {"method": "r²SCAN", "program": "dft", "energy_above_hull_meV_per_atom": 131, "magnetic_order": "none"}, "notes_on_the_results": {"notes": ["The second strongest line, at 242 cm⁻¹, is 83% as strong as the strongest, so a small error could make them change places.", "The Born charges, as means over directions and each element's atoms, are 2.46 for Ca, 5.21 for Hf and −2.56 for O. A line's dipole needn't follow from the mean Born charges, since their principal values run from −4.29 to −1.61 for O.", "The remaining notes are on the crystal's structure and ground state.", "The crystal's relaxation moved far from the starting structure.", "The crystal lies 131 meV per atom above another structure of this formula, one from the Materials Project in space group Pnma."]}, "run_times": {"this_property": ["r²SCAN DFPT Γ-point phonons, permittivity and Born charges with their ground state (5 atoms, 128 k-points, further k-points of its own for the field's response): 14 s on 4 vCPUs (AMD EPYC)."]}}